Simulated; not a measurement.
{"formula": "Pb2P2Se6", "space_group": "P2_1/c", "property": "electric field gradients and quadrupole couplings", "method": {"name": "r²SCAN+rVV10", "program": "dft", "known_error": "In our tests on 74 crystals, 83 quadrupole couplings of various elements lay typically 10% from the measured ones, and within 25% four times in five, though small ones can be far off."}, "notes": ["The gradients are for atoms at rest. Vzz is the tensor's principal value of largest size. A site's number counts its element's sites in the structure's order.", "Spin–orbit coupling is left out, which can move the gradients at and beside Pb. In our tests it moved some heavy elements' by next to nothing, and Bi's in Bi₂Se₃ by over half.", "We haven't compared a gradient at Pb with measurement, so the known error doesn't cover it.", "The remaining notes are on the crystal's structure and ground state.", "Without spin–orbit coupling, the gap in r²SCAN+rVV10 of a compound of Pb, Bi or Po can be far wider than the real one, as it is in PbTe and Bi₂Te₃.", "With spin–orbit coupling a gap in r²SCAN+rVV10 is usually too narrow, so it needn't be nearer the real one than the gap without."], "caution": "Some of these results are doubtful; see the notes after them.", "structure": {"cell": {"a": 6.955, "b": 7.669, "c": 11.829, "beta": 124.43}, "sites": [["Pb", "4e", 0.2148, 0.1125, 0.2522], ["P", "4e", 0.1236, 0.6079, 0.0635], ["Se", "4e", 0.1082, 0.192, 0.9441], ["Se", "4e", 0.2779, 0.7022, 0.956], ["Se", "4e", 0.3755, 0.0028, 0.7659]], "relaxed_in": "r²SCAN+rVV10", "starting_structure": "a calculated one from the Materials Project"}, "values": {"sites": {"Pb": {"Vzz_1e21_V_per_m2": -7.47, "asymmetry": 0.69}, "P": {"Vzz_1e21_V_per_m2": -0.28, "asymmetry": 0.9, "Vzz_axis": "at 15° to its shortest bond (to Se)"}, "Se1": {"Vzz_1e21_V_per_m2": 41.2, "asymmetry": 0.06}, "Se2": {"Vzz_1e21_V_per_m2": 43.0, "asymmetry": 0.14}, "Se3": {"Vzz_1e21_V_per_m2": 43.3, "asymmetry": 0.32}}}, "ground_state": {"method": "r²SCAN+rVV10", "program": "dft", "energy_above_hull_meV_per_atom": 0, "magnetic_order": "none"}, "notes_on_the_results": {"notes": ["By Löwdin's projections, P's p orbital along the axis of Vzz holds 1.01 electrons, and the two across it 1.01 each on average. These counts move charge from anions to cations, so they compare only between sites with like neighbours, and to about 0.03 electron. In our tests an imbalance of under 0.2 electron followed the gradient poorly.", "Where the asymmetry is near 1, Vzz's sign and axis say little.", "The remaining notes are on the crystal's structure and ground state.", "The ground state's band edges weren't searched for again with spin–orbit coupling, so its gap with that may be too wide."]}, "run_times": {"this_property": ["r²SCAN+rVV10 single point with electric field gradients (20 atoms, 72 k-points): 15 s on 16 vCPUs (AMD EPYC).", "r²SCAN+rVV10 single point (20 atoms, 72 k-points): 22 s on 16 vCPUs (AMD EPYC).", "Together these used 9.9 vCPU-minutes."]}}